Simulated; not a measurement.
{"formula": "Ag2Te", "space_group": "P2_1/c", "property": "relaxed structure and ground state", "method": {"name": "r²SCAN+rVV10", "program": "dft", "spin_orbit_shift_from": {"band gap": "r²SCAN+rVV10+SOC", "formation energy": "r²SCAN+rVV10+SOC"}, "in_general": "The crystal is relaxed with density functional theory in a plane-wave PAW code, using r²SCAN+rVV10, with spin. That is r²SCAN, a meta-GGA functional, with the nonlocal rVV10 term for dispersion forces. DFT starts from a learned potential's guess (PET-MAD or PET-OMat) where that lies near the starting structure, and from the starting structure too where the guess goes far. A few collinear magnetic orders are tried wherever a moment survives, and the relaxation keeps the starting symmetry unless such an order lowers it. All this is at 0 K, for perfectly ordered crystals, without zero-point energy, spin–orbit coupling or a Hubbard U."}, "values": {"volume_Å3_per_atom": 22.49, "density_g_per_cm3": 8.45, "formation_energy_eV_per_atom": -0.081, "cohesive_energy_eV_per_atom": 3.03, "band_gap_eV": 0.0, "formation_energy_with_spin_orbit_eV_per_atom": -0.075, "band_gap_with_spin_orbit_eV": 0.0, "magnetic_order": "none"}, "structure": {"cell": {"a": 7.961, "b": 4.444, "c": 9.039, "beta": 122.42}, "sites": [["Ag", "4e", 0.0318, 0.1227, 0.1577], ["Ag", "4e", 0.3323, 0.6447, 0.3451], ["Te", "4e", 0.2743, 0.1453, 0.5332]], "relaxed_in": "r²SCAN+rVV10", "starting_structure": "a measured one from the Crystallography Open Database", "before_relaxation": {"space_group": "P2_1/c", "cell": {"a": 8.058, "b": 4.468, "c": 8.977, "beta": 123.03}, "sites": [["Ag", "4e", 0.0188, 0.1507, 0.1478], ["Ag", "4e", 0.3327, 0.6617, 0.337], ["Te", "4e", 0.2718, 0.1584, 0.5293]]}}, "measured": ["Measured at 295 K: a = 8.058 Å, b = 4.468 Å, c = 8.977 Å and β = 123.03° (Acta Crystallographica C, 1993; COD 2001429). The relaxed volume is 0.4% smaller. In the measured cell, the relaxed fractional coordinates put every atom within 0.16 Å of its measured place."], "notes_on_the_results": {"notes": ["Relaxed Ag₂Te: space group P2_1/c, 12 atoms in the primitive cell, 22.49 Å³ per atom, 8.45 g/cm³", "Neighbours: Ag1 has 6 Ag at 2.83 to 3.10 Å and 4 Te at 2.87 to 3.13 Å. Ag2 has 4 Te (1 at 2.86, 1 at 2.90 and 2 at 2.98 Å) and 4 Ag at 2.89 to 3.10 Å. Te has 8 Ag at 2.86 to 3.13 Å.", "Formation energy: −0.081 eV per atom, from fcc Ag (space group Fm-3m) and trigonal Te (space group P3_121).", "Magnetism: no moments. No lower state came from starting with parallel spins.", "Band gap (r²SCAN+rVV10): none, as the valence and conduction bands overlap, by at least 0.09 eV. The density of states at the Fermi level, averaged over about 0.1 eV, is under 0.02 per eV per atom.", "Band gap in r²SCAN+rVV10, with spin–orbit coupling: none, as the valence and conduction bands overlap by at least 0.02 eV. Without it there is none, as they overlap by at least 0.09 eV. The two overlaps come from different k-points, so a change in them needn't all be the coupling's. The coupling raises the density of states at the Fermi level by 0.01 per eV per atom, to 0.02.", "In r²SCAN+rVV10 the coupling raises the formation energy by 0.006 eV per atom, to −0.075."]}, "run_times": {"this_calculation": ["r²SCAN+rVV10 single point (12 atoms, 32 k-points, spin-polarised): 43 s on 4 vCPUs (AMD EPYC).", "r²SCAN+rVV10 single point, 4 runs (12 atoms): from 5 s (120 k-points, light settings) to 32 s (120 k-points, spin-polarised, light settings) on 16 vCPUs, summing to 77 s.", "r²SCAN+rVV10 relaxation (12 atoms, 140 k-points, 6 steps): 53 s on 16 vCPUs (AMD EPYC).", "r²SCAN+rVV10 single point with band energies, 3 runs (12 atoms, 168 k-points): from 11 s (bands at 15 k-points) to 22 s (bands at 226 k-points) on 16 vCPUs (AMD EPYC), summing to 46 s.", "r²SCAN+rVV10 single point with density of states (12 atoms, 80 k-points, 640-point k-mesh for the density of states): 17 s on 16 vCPUs (AMD EPYC).", "r²SCAN+rVV10+SOC single point with density of states (12 atoms, 80 k-points, 640-point k-mesh for the density of states): 4.7 min on 16 vCPUs (AMD EPYC).", "r²SCAN+rVV10+SOC single point with band energies (12 atoms, 80 k-points, bands at 14 k-points): 61 s on 16 vCPUs (AMD EPYC).", "Together these used 2.4 vCPU-hours."]}}